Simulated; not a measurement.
{"formula": "ScInTe3", "space_group": "Cmc2_1", "property": "Seebeck coefficient against doping and temperature", "of": {"carriers": "holes"}, "method": {"name": "Boltzmann equation at a constant relaxation time, on r²SCAN's bands with spin–orbit coupling and without rVV10", "program": "The DFT code and BoltzTraP2 26.3.1", "known_error": "In our tests on 18 doped crystals with gaps under 1 eV in r²SCAN, it missed 76 measured coefficients by 24 μV/K in the median, and nine in ten by under 100. Our checks add no k-points between the lines that a note describes, so a value can occasionally be off by several times what they show, above all where many bands cross near an edge, as in a supercell."}, "notes": ["The undoped values hang on the gap, and the coefficient above all on the assumption that electrons and holes have the same relaxation time. At 300 K they hold only for a perfect crystal, since a real one's defects can outnumber so few carriers.", "Each mass is that of one parabolic band with as many holes and the same conductivity or Seebeck coefficient. Those are of the holes alone, and count the undoped crystal's own among them.", "The values without an axis are for grains of all orientations side by side.", "While one sign of carrier conducts, the coefficient depends on how the relaxation time changes with energy, and not on its length. The second set of values has scattering in proportion to the density of states, which in doped crystals missed measurements by more, nearly always falling short, and sometimes had the wrong sign.", "Doping only moves the Fermi level in the static crystal's bands, which is crude at 10²¹ per cm³. Phonon drag and polarons are left out, and whether the crystal can be so doped or so heated isn't calculated.", "The remaining notes are on the crystal's structure and ground state.", "Without spin–orbit coupling, a narrow gap in r²SCAN+rVV10 of a compound of Sb, Te, Hg or Tl can be too wide as well as too narrow.", "With spin–orbit coupling a gap in r²SCAN+rVV10 is usually too narrow, so it needn't be nearer the real one than the gap without."], "caution": "Some of these results are doubtful; see the notes after them.", "values": {"net_doping_per_cm3": [1e+18, 1e+19, 1e+20, 1e+21], "seebeck_coefficient_microvolt_per_K": {"300 K": [366, 183, 76, 19], "600 K": [333, 290, 141, 39], "900 K": [43, 248, 188, 58]}, "seebeck_coefficient_with_scattering_by_density_of_states_microvolt_per_K": {"300 K": [305, 124, 23, 3], "600 K": [366, 209, 65, 8], "900 K": [233, 239, 106, 13]}, "seebeck_coefficient_by_axis_microvolt_per_K": {"a": {"300 K": [360, 176, 72, 21], "600 K": [385, 284, 138, 43], "900 K": [146, 283, 189, 66]}, "b": {"300 K": [362, 178, 62, 6], "600 K": [452, 274, 118, 14], "900 K": [388, 323, 161, 26]}, "c": {"300 K": [385, 203, 97, 24], "600 K": [150, 320, 166, 46], "900 K": [-166, 152, 210, 65]}}, "conductivity_over_relaxation_time_1e18_per_ohm_m_s": {"300 K": [0.07, 0.66, 5.0, 35], "600 K": [0.077, 0.57, 4.9, 34], "900 K": [0.42, 0.66, 4.6, 32]}, "conductivity_over_relaxation_time_by_axis_1e18_per_ohm_m_s": {"a": {"300 K": [0.091, 0.84, 5.8, 41], "600 K": [0.089, 0.69, 5.7, 41], "900 K": [0.42, 0.74, 5.4, 39]}, "b": {"300 K": [0.078, 0.73, 4.9, 20], "600 K": [0.071, 0.58, 4.5, 19], "900 K": [0.24, 0.54, 3.9, 18]}, "c": {"300 K": [0.042, 0.42, 4.4, 43], "600 K": [0.071, 0.44, 4.6, 42], "900 K": [0.61, 0.68, 4.6, 40]}}, "undoped_seebeck_coefficient_microvolt_per_K": {"300 K": 76, "600 K": 0, "900 K": 1}, "undoped_seebeck_coefficient_with_scattering_by_density_of_states_microvolt_per_K": {"300 K": 737, "600 K": 344, "900 K": 222}, "undoped_seebeck_coefficient_by_axis_microvolt_per_K": {"a": {"300 K": 404, "600 K": 172, "900 K": 111}, "b": {"300 K": 931, "600 K": 528, "900 K": 396}, "c": {"300 K": -587, "600 K": -324, "900 K": -206}}, "undoped_conductivity_over_relaxation_time_1e18_per_ohm_m_s": {"300 K": 0.00016, "600 K": 0.049, "900 K": 0.41}, "undoped_conductivity_over_relaxation_time_by_axis_1e18_per_ohm_m_s": {"a": {"300 K": 0.00016, "600 K": 0.047, "900 K": 0.4}, "b": {"300 K": 0.0001, "600 K": 0.028, "900 K": 0.22}, "c": {"300 K": 0.00021, "600 K": 0.071, "900 K": 0.63}}, "undoped_carriers_of_each_sign_per_cm3": {"300 K": 1300000000000000.0, "600 K": 4.7e+17, "900 K": 4.6e+18}, "fermi_level_below_the_valence_band_top_eV": {"300 K": [-0.04, 0.03, 0.16, 0.5], "600 K": [-0.15, -0.03, 0.14, 0.49], "900 K": [-0.17, -0.1, 0.1, 0.48]}, "conductivity_mass_in_electron_masses": {"300 K": [0.4, 0.43, 0.56, 0.81], "600 K": [0.49, 0.5, 0.57, 0.83], "900 K": [0.56, 0.56, 0.61, 0.87]}, "seebeck_mass_in_electron_masses": {"300 K": [0.37, 0.38, 0.57, 0.64], "600 K": [0.46, 0.48, 0.6, 0.65], "900 K": [0.56, 0.56, 0.63, 0.66]}, "highest_power_factor_over_relaxation_time_1e10_W_per_m_K2_s": {"300 K": 3.5, "600 K": 11, "900 K": 19}, "doping_at_that_power_factor_per_cm3": {"300 K": 2e+20, "600 K": 2e+20, "900 K": 2e+20}, "seebeck_coefficient_at_that_power_factor_microvolt_per_K": {"300 K": 59, "600 K": 104, "900 K": 134}, "with_a_coefficient_of_at_least_100_microvolt_per_K": {"highest_power_factor_over_relaxation_time_1e10_W_per_m_K2_s": {"300 K": 2.4}, "doping_at_that_power_factor_per_cm3": {"300 K": 4e+19}, "seebeck_coefficient_at_that_power_factor_microvolt_per_K": {"300 K": 101}}, "gap_of_these_bands_eV": 0.5}, "structure": {"cell": {"a": 4.281, "b": 21.829, "c": 7.065}, "sites": [["Sc", "4a", 0, 0.1675, 0], ["In", "4a", 0, 0.3809, 0.0804], ["Te", "4a", 0, 0.0582, 0.7542], ["Te", "4a", 0, 0.2683, 0.2816], ["Te", "4a", 0, 0.3964, 0.695]], "relaxed_in": "r²SCAN+rVV10", "starting_structure": "a calculated one from the Alexandria database"}, "ground_state": {"method": "r²SCAN+rVV10", "program": "dft", "energy_above_hull_meV_per_atom": 18, "magnetic_order": "none"}, "notes_on_the_results": {"notes": ["The undoped crystal's own electrons and holes change the coefficient by 10 μV/K or more up to 10¹⁸ per cm³ at 600 K and up to 10¹⁹ at 900 K, and the second set's often at heavier doping and lower temperature too. Those values hang on the gap, and on giving electrons and holes the same relaxation time. r²SCAN usually makes a gap too narrow. HSE06 gives these bands a gap of 0.86 eV.", "The bands have a gap of 0.50 eV, against a gap of 0.76 eV without spin–orbit coupling.", "Within 0.3 eV of their top, the valence bands have maxima at Γ (one valley) and at Γ (one valley, 0.16 eV lower).", "The sums count the calculated bands' states within 1.2 eV of the band edges, with BoltzTraP2's limit on the Fermi function's argument (fd._FD_XMAX) set to 60. For the second set, our script finds the mean squared velocity at each energy in bins of 0.005 meV, on up to eight randomly shifted k-meshes.", "BoltzTraP2 interpolated the bands from 764 k-points that symmetry leaves distinct, and misses further points near the edges by about 1 meV. The crystal's lattice planes lie up to 10.9 Å apart, so each k-point near a band edge was put on a line of 16 across the zone, at right angles to those planes. As a check, the sums were repeated with lines of half as many, and with a Fourier series that is smoother from one line to the next, each time with other random shifts. That changes the given tables of Seebeck coefficients and conductivities by 2% or less, with a coefficient's size taken as at least 86 μV/K and at most 500.", "The highest power factor is sought among the dopings of 10¹⁷ to 10²¹ per cm³ that give the coefficient the carriers' own sign, and leave the Fermi level within 0.5 eV of the gap. At 300 K its coefficient is under 100 μV/K in size, so the carriers' own conduction of heat would leave a poor thermoelectric."]}, "run_times": {"this_property": ["r²SCAN single point, 2 runs (10 atoms): 9 s (36 k-points) and 17 s (120 k-points) on 4 vCPUs (AMD EPYC 9R45).", "r²SCAN single point with band energies (10 atoms, 60 k-points, bands at 103 k-points): 14 s on 16 vCPUs (AMD EPYC).", "r²SCAN single point with band energies (10 atoms, 60 k-points, bands at 16 k-points): 17 s on 4 vCPUs (AMD EPYC 9R45).", "r²SCAN+SOC single point with band energies, 6 runs (10 atoms, 60 k-points): from 36 s (bands at 34 k-points) to 5.3 min (bands at 185 k-points) on 16 vCPUs, summing to 13 min.", "BoltzTraP2, band interpolation and Boltzmann transport, 3 runs (10 atoms, 22 bands): from 13 s (401 irreducible k-points) to 17 s (764 irreducible k-points) on 4 vCPUs (AMD EPYC), summing to 47 s.", "BoltzTraP2, band interpolation and search for valleys (10 atoms, 22 bands, 216 irreducible k-points): 3 s on 4 vCPUs (AMD EPYC).", "Together these used 3.6 vCPU-hours."]}}